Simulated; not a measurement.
{"formula": "C16H15NO", "space_group": "P1", "property": "electric field gradients and quadrupole couplings", "method": {"name": "r²SCAN+rVV10", "program": "dft", "known_error": "In our tests on 74 crystals, 83 quadrupole couplings of various elements lay typically 10% from the measured ones, and within 25% four times in five, though small ones can be far off."}, "notes": ["The gradients are for atoms at rest. Vzz is the tensor's principal value of largest size. A coupling is the size of eQVzz/h, for the isotope's tabulated quadrupole moment Q (Stone, IAEA, INDC(NDS)-0833, 2021). A site's number counts its element's sites in the structure's order.", "Our tests had no ²H, and no ¹⁴N in a molecule. Where water or a CH₃, NH₃ or NH₄ group turns, a measured coupling is an average, and can be far smaller.", "The remaining notes are on the crystal's structure and ground state.", "In a crystal of molecules, the gap in r²SCAN+rVV10 was typically 35 to 45% narrower than by G₀W₀ in our tests."], "caution": "Some of these results are doubtful; see the notes after them.", "structure": {"cell": {"a": 4.391, "b": 11.469, "c": 12.099, "alpha": 100.86, "beta": 94.56, "gamma": 97.52}, "sites": [["C", "1a", 0, 0, 0], ["C", "1a", 0.0132, 0.3144, 0.9514], ["C", "1a", 0.0258, 0.4962, 0.8786], ["C", "1a", 0.0645, 0.8063, 0.0394], ["C", "1a", 0.1829, 0.2675, 0.8659], ["C", "1a", 0.1942, 0.4491, 0.7925], ["C", "1a", 0.2223, 0.0548, 0.0893], ["C", "1a", 0.2725, 0.3344, 0.7862], ["C", "1a", 0.2887, 0.8607, 0.1288], ["C", "1a", 0.3067, 0.485, 0.4018], ["C", "1a", 0.3252, 0.3629, 0.3791], ["C", "1a", 0.3668, 0.9847, 0.1533], ["C", "1a", 0.3632, 0.9443, 0.7392], ["C", "1a", 0.3739, 0.8763, 0.62], ["C", "1a", 0.4302, 0.7474, 0.6182], ["C", "1a", 0.4595, 0.7433, 0.4153], ["C", "1a", 0.488, 0.5602, 0.4943], ["C", "1a", 0.5229, 0.3155, 0.4482], ["C", "1a", 0.5958, 0.9359, 0.5517], ["C", "1a", 0.6345, 0.8681, 0.4465], ["C", "1a", 0.6851, 0.5129, 0.5646], ["C", "1a", 0.7004, 0.3908, 0.5411], ["C", "1a", 0.699, 0.4199, 0.1431], ["C", "1a", 0.7608, 0.0509, 0.5875], ["C", "1a", 0.7513, 0.4864, 0.0478], ["C", "1a", 0.8332, 0.9153, 0.3767], ["C", "1a", 0.8883, 0.6178, 0.0932], ["C", "1a", 0.9204, 0.8759, 0.9746], ["C", "1a", 0.9335, 0.4288, 0.9581], ["C", "1a", 0.9601, 0.098, 0.5177], ["C", "1a", 0.9412, 0.6201, 0.892], ["C", "1a", 0.9944, 0.031, 0.4123], ["H", "1a", 0.0907, 0.1872, 0.5458], ["H", "1a", 0.0888, 0.6749, 0.847], ["H", "1a", 0.1511, 0.0671, 0.3582], ["H", "1a", 0.1492, 0.5222, 0.3491], ["H", "1a", 0.143, 0.8665, 0.5732], ["H", "1a", 0.182, 0.3046, 0.3075], ["H", "1a", 0.2502, 0.1794, 0.8632], ["H", "1a", 0.2038, 0.8936, 0.7834], ["H", "1a", 0.2695, 0.5031, 0.7323], ["H", "1a", 0.2847, 0.1517, 0.1089], ["H", "1a", 0.2184, 0.7448, 0.3842], ["H", "1a", 0.2857, 0.0302, 0.7365], ["H", "1a", 0.4107, 0.2991, 0.7208], ["H", "1a", 0.4032, 0.8054, 0.1771], ["H", "1a", 0.5456, 0.0263, 0.2215], ["H", "1a", 0.5418, 0.2207, 0.4302], ["H", "1a", 0.5607, 0.6892, 0.3478], ["H", "1a", 0.5905, 0.9607, 0.7878], ["H", "1a", 0.5244, 0.4913, 1.0043], ["H", "1a", 0.5621, 0.3319, 0.1106], ["H", "1a", 0.5766, 0.4701, 0.2061], ["H", "1a", 0.7364, 0.1041, 0.6696], ["H", "1a", 0.7018, 0.6166, 0.856], ["H", "1a", 0.7438, 0.8333, 0.9058], ["H", "1a", 0.8288, 0.5721, 0.6352], ["H", "1a", 0.8579, 0.3548, 0.5948], ["H", "1a", 0.8669, 0.861, 0.2961], ["H", "1a", 0.9178, 0.4073, 0.1855], ["H", "1a", 0.8837, 0.0537, 0.9503], ["H", "1a", 0.9441, 0.262, 1.0134], ["O", "1a", 0.4272, 0.7035, 0.7034], ["O", "1a", 0.9006, 0.6643, 0.1938], ["N", "1a", 0.4723, 0.6851, 0.5142], ["N", "1a", 0.9819, 0.6794, 0.0126]], "relaxed_in": "r²SCAN+rVV10", "starting_structure": "a measured one from the Crystallography Open Database"}, "values": {"sites": {"C1": {"Vzz_1e21_V_per_m2": 2.82, "asymmetry": 0.19}, "C2": {"Vzz_1e21_V_per_m2": 2.6, "asymmetry": 0.18}, "C3": {"Vzz_1e21_V_per_m2": 2.45, "asymmetry": 0.5}, "C4": {"Vzz_1e21_V_per_m2": -2.94, "asymmetry": 0.08}, "C5": {"Vzz_1e21_V_per_m2": 2.88, "asymmetry": 0.16}, "C6": {"Vzz_1e21_V_per_m2": 3.03, "asymmetry": 0.1}, "C7": {"Vzz_1e21_V_per_m2": 2.6, "asymmetry": 0.26}, "C8": {"Vzz_1e21_V_per_m2": 2.85, "asymmetry": 0.14}, "C9": {"Vzz_1e21_V_per_m2": 2.73, "asymmetry": 0.19}, "C10": {"Vzz_1e21_V_per_m2": 2.49, "asymmetry": 0.19}, "C11": {"Vzz_1e21_V_per_m2": 2.8, "asymmetry": 0.22}, "C12": {"Vzz_1e21_V_per_m2": 2.97, "asymmetry": 0.09}, "C13": {"Vzz_1e21_V_per_m2": 0.77, "asymmetry": 0.55}, "C14": {"Vzz_1e21_V_per_m2": -0.58, "asymmetry": 0.89}, "C15": {"Vzz_1e21_V_per_m2": 3.42, "asymmetry": 0.6}, "C16": {"Vzz_1e21_V_per_m2": 3.37, "asymmetry": 0.27}, "C17": {"Vzz_1e21_V_per_m2": -2.93, "asymmetry": 0.1}, "C18": {"Vzz_1e21_V_per_m2": 2.78, "asymmetry": 0.13}, "C19": {"Vzz_1e21_V_per_m2": 2.59, "asymmetry": 0.47}, "C20": {"Vzz_1e21_V_per_m2": 2.42, "asymmetry": 0.52}, "C21": {"Vzz_1e21_V_per_m2": 2.69, "asymmetry": 0.21}, "C22": {"Vzz_1e21_V_per_m2": 3.0, "asymmetry": 0.1}, "C23": {"Vzz_1e21_V_per_m2": 0.81, "asymmetry": 0.66}, "C24": {"Vzz_1e21_V_per_m2": 2.63, "asymmetry": 0.16}, "C25": {"Vzz_1e21_V_per_m2": -0.58, "asymmetry": 0.9}, "C26": {"Vzz_1e21_V_per_m2": 3.05, "asymmetry": 0.1}, "C27": {"Vzz_1e21_V_per_m2": 3.44, "asymmetry": 0.6}, "C28": {"Vzz_1e21_V_per_m2": 2.56, "asymmetry": 0.16}, "C29": {"Vzz_1e21_V_per_m2": 2.63, "asymmetry": 0.44}, "C30": {"Vzz_1e21_V_per_m2": 2.96, "asymmetry": 0.12}, "C31": {"Vzz_1e21_V_per_m2": 3.34, "asymmetry": 0.29}, "C32": {"Vzz_1e21_V_per_m2": 2.87, "asymmetry": 0.15}, "H1": {"Vzz_1e21_V_per_m2": 2.88, "asymmetry": 0.06, "isotope": "2H", "quadrupole_coupling_size_MHz": 0.199, "highest_NQR_line_MHz": 0.152}, "H2": {"Vzz_1e21_V_per_m2": 2.6, "asymmetry": 0.08, "isotope": "2H", "quadrupole_coupling_size_MHz": 0.18, "highest_NQR_line_MHz": 0.138}, "H3": {"Vzz_1e21_V_per_m2": 2.91, "asymmetry": 0.06, "isotope": "2H", "quadrupole_coupling_size_MHz": 0.201, "highest_NQR_line_MHz": 0.154}, "H4": {"Vzz_1e21_V_per_m2": 2.82, "asymmetry": 0.08, "isotope": "2H", "quadrupole_coupling_size_MHz": 0.195, "highest_NQR_line_MHz": 0.15}, "H5": {"Vzz_1e21_V_per_m2": 2.56, "asymmetry": 0.03, "isotope": "2H", "quadrupole_coupling_size_MHz": 0.177, "highest_NQR_line_MHz": 0.134}, "H6": {"Vzz_1e21_V_per_m2": 2.9, "asymmetry": 0.07, "isotope": "2H", "quadrupole_coupling_size_MHz": 0.2, "highest_NQR_line_MHz": 0.153}, "H7": {"Vzz_1e21_V_per_m2": 2.89, "asymmetry": 0.07, "isotope": "2H", "quadrupole_coupling_size_MHz": 0.2, "highest_NQR_line_MHz": 0.153}, "H8": {"Vzz_1e21_V_per_m2": 2.83, "asymmetry": 0.03, "isotope": "2H", "quadrupole_coupling_size_MHz": 0.196, "highest_NQR_line_MHz": 0.148}, "H9": {"Vzz_1e21_V_per_m2": 2.73, "asymmetry": 0.05, "isotope": "2H", "quadrupole_coupling_size_MHz": 0.188, "highest_NQR_line_MHz": 0.144}, "H10": {"Vzz_1e21_V_per_m2": 2.92, "asymmetry": 0.07, "isotope": "2H", "quadrupole_coupling_size_MHz": 0.202, "highest_NQR_line_MHz": 0.155}, "H11": {"Vzz_1e21_V_per_m2": 2.6, "asymmetry": 0.06, "isotope": "2H", "quadrupole_coupling_size_MHz": 0.18, "highest_NQR_line_MHz": 0.137}, "H12": {"Vzz_1e21_V_per_m2": 2.84, "asymmetry": 0.02, "isotope": "2H", "quadrupole_coupling_size_MHz": 0.196, "highest_NQR_line_MHz": 0.149}, "H13": {"Vzz_1e21_V_per_m2": 2.88, "asymmetry": 0.06, "isotope": "2H", "quadrupole_coupling_size_MHz": 0.199, "highest_NQR_line_MHz": 0.152}, "H14": {"Vzz_1e21_V_per_m2": 2.89, "asymmetry": 0.07, "isotope": "2H", "quadrupole_coupling_size_MHz": 0.2, "highest_NQR_line_MHz": 0.153}, "H15": {"Vzz_1e21_V_per_m2": 2.87, "asymmetry": 0.06, "isotope": "2H", "quadrupole_coupling_size_MHz": 0.198, "highest_NQR_line_MHz": 0.151}, "H16": {"Vzz_1e21_V_per_m2": 2.88, "asymmetry": 0.06, "isotope": "2H", "quadrupole_coupling_size_MHz": 0.199, "highest_NQR_line_MHz": 0.152}, "H17": {"Vzz_1e21_V_per_m2": 2.62, "asymmetry": 0.08, "isotope": "2H", "quadrupole_coupling_size_MHz": 0.181, "highest_NQR_line_MHz": 0.139}, "H18": {"Vzz_1e21_V_per_m2": 2.83, "asymmetry": 0.03, "isotope": "2H", "quadrupole_coupling_size_MHz": 0.195, "highest_NQR_line_MHz": 0.148}, "H19": {"Vzz_1e21_V_per_m2": 2.57, "asymmetry": 0.02, "isotope": "2H", "quadrupole_coupling_size_MHz": 0.177, "highest_NQR_line_MHz": 0.134}, "H20": {"Vzz_1e21_V_per_m2": 2.86, "asymmetry": 0.02, "isotope": "2H", "quadrupole_coupling_size_MHz": 0.197, "highest_NQR_line_MHz": 0.149}, "H21": {"Vzz_1e21_V_per_m2": 2.84, "asymmetry": 0.03, "isotope": "2H", "quadrupole_coupling_size_MHz": 0.196, "highest_NQR_line_MHz": 0.148}, "H22": {"Vzz_1e21_V_per_m2": 2.88, "asymmetry": 0.06, "isotope": "2H", "quadrupole_coupling_size_MHz": 0.199, "highest_NQR_line_MHz": 0.152}, "H23": {"Vzz_1e21_V_per_m2": 2.59, "asymmetry": 0.06, "isotope": "2H", "quadrupole_coupling_size_MHz": 0.179, "highest_NQR_line_MHz": 0.137}, "H24": {"Vzz_1e21_V_per_m2": 2.79, "asymmetry": 0.08, "isotope": "2H", "quadrupole_coupling_size_MHz": 0.193, "highest_NQR_line_MHz": 0.149}, "H25": {"Vzz_1e21_V_per_m2": 2.89, "asymmetry": 0.07, "isotope": "2H", "quadrupole_coupling_size_MHz": 0.2, "highest_NQR_line_MHz": 0.153}, "H26": {"Vzz_1e21_V_per_m2": 2.89, "asymmetry": 0.06, "isotope": "2H", "quadrupole_coupling_size_MHz": 0.2, "highest_NQR_line_MHz": 0.153}, "H27": {"Vzz_1e21_V_per_m2": 2.74, "asymmetry": 0.05, "isotope": "2H", "quadrupole_coupling_size_MHz": 0.189, "highest_NQR_line_MHz": 0.144}, "H28": {"Vzz_1e21_V_per_m2": 2.82, "asymmetry": 0.02, "isotope": "2H", "quadrupole_coupling_size_MHz": 0.195, "highest_NQR_line_MHz": 0.148}, "H29": {"Vzz_1e21_V_per_m2": 2.9, "asymmetry": 0.07, "isotope": "2H", "quadrupole_coupling_size_MHz": 0.2, "highest_NQR_line_MHz": 0.154}, "H30": {"Vzz_1e21_V_per_m2": 2.9, "asymmetry": 0.07, "isotope": "2H", "quadrupole_coupling_size_MHz": 0.2, "highest_NQR_line_MHz": 0.154}, "O1": {"Vzz_1e21_V_per_m2": -14.9, "asymmetry": 0.23, "isotope": "17O", "quadrupole_coupling_size_MHz": 9.21, "highest_NQR_line_MHz": 2.73}, "O2": {"Vzz_1e21_V_per_m2": -14.9, "asymmetry": 0.22, "isotope": "17O", "quadrupole_coupling_size_MHz": 9.23, "highest_NQR_line_MHz": 2.74}, "N1": {"Vzz_1e21_V_per_m2": -8.86, "asymmetry": 0.09, "Vzz_axis": "at 87° to its shortest bond (to C)", "isotope": "14N", "quadrupole_coupling_size_MHz": 4.38, "highest_NQR_line_MHz": 3.39}, "N2": {"Vzz_1e21_V_per_m2": -8.98, "asymmetry": 0.09, "Vzz_axis": "at 86° to its shortest bond (to C)", "isotope": "14N", "quadrupole_coupling_size_MHz": 4.44, "highest_NQR_line_MHz": 3.43}}}, "ground_state": {"method": "r²SCAN+rVV10", "program": "dft", "energy_above_hull_meV_per_atom": 152, "magnetic_order": "none"}, "notes_on_the_results": {"notes": ["By Löwdin's projections, N1's p orbital along the axis of Vzz holds 1.59 electrons, and the two across it 1.18 each on average; N2's p orbital along the axis of Vzz holds 1.59 electrons, and the two across it 1.18 each on average. These counts move charge from anions to cations, so they compare only between sites with like neighbours, and to about 0.03 electron. In our tests such counts followed large changes of a gradient, but not always those of about 10%.", "Where the asymmetry is near 1, Vzz's sign and axis say little.", "The remaining notes are on the crystal's structure and ground state.", "Its volume ends 7% smaller and its cell's a ends 6% shorter than in the measured structure from which it began. The calculation leaves out thermal and zero-point expansion."]}, "run_times": {"this_property": ["r²SCAN+rVV10 single point with electric field gradients (66 atoms, 81 k-points): 38 s on 16 vCPUs (AMD EPYC).", "r²SCAN+rVV10 single point (66 atoms, 81 k-points): 67 s on 16 vCPUs (AMD EPYC).", "Together these used 28 vCPU-minutes."]}}